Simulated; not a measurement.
{"formula": "Na2MgZr2Se6", "space_group": "C2/m", "property": "Bader charges", "method": {"name": "r²SCAN+rVV10, with Bader's analysis of the density", "program": "our DFT code", "known_error": "In our tests on over 100 crystals, our DFT code's and VASP's mean charges of an element differed by 0.01 e in the median, and by about 0.3 e at most, in perchlorates, where our DFT code's match a calculation with all the electrons."}, "notes": ["A Bader charge is not an oxidation state: in a salt it's usually smaller, and in an alloy it also counts how the atoms share the space.", "Our own script averages the atoms' charges, and gives any maximum of the density on a bond between two like atoms of a non-metal or metalloid to those atoms.", "The remaining notes are on the crystal's structure and ground state.", "The gap in r²SCAN+rVV10 is typically 20 to 30% too narrow, by our tests."], "values": {"mean_charges_e": {"Na": 0.86, "Mg": 1.69, "Zr": 2.09, "Se": -1.26}, "mean_basin_volumes_Å3": {"Na": 9.4, "Mg": 6.0, "Zr": 13.3, "Se": 36.1}}, "structure": {"cell": {"a": 6.685, "b": 11.645, "c": 7.262, "beta": 107.81}, "sites": [["Na", "4g", 0, 0.1649, 0], ["Mg", "2c", 0, 0, 0.5], ["Zr", "4h", 0, 0.3332, 0.5], ["Se", "4i", 0.2658, 0, 0.2785], ["Se", "8j", 0.2432, 0.1691, 0.722]], "relaxed_in": "r²SCAN+rVV10", "starting_structure": "a calculated one from the Alexandria database"}, "ground_state": {"method": "r²SCAN+rVV10", "program": "our DFT code", "energy_above_hull_meV_per_atom": 3, "magnetic_order": "none"}, "run_times": {"this_property": ["Our DFT code, r²SCAN+rVV10 single point with Bader charges (11 atoms, 180 k-points): 19 s on 16 vCPUs (Intel Xeon)."]}}